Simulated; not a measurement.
{"formula": "Hf4GaC2P", "space_group": "P-6m2", "property": "optical response and colour of a metal", "method": {"name": "r²SCAN", "program": "dft", "known_error": "In our tests on 21 metals, its reflectance near 633 nm missed the measured one by 4 percentage points in the median, but by 19 to 28 in copper, TiN and AuAl₂, and in an earlier test by 38 in VN."}, "notes": ["The spectrum is that of independent particles, without local fields or spin–orbit coupling. The free electrons' damping isn't calculated, but taken as 0.1 eV. The transitions between bands are smeared by 0.1 eV, and their lifetimes, which would smooth peaks and dips, are left out.", "A reflectance is a flat surface's at normal incidence, and the colour is that of its mirror reflection in daylight. They and ε are means over polarisations. The film is free-standing and has that mean ε, and the sunlight is AM1.5G. The sphere is far smaller than the wavelength, and a value for a range is a mean over photon energy.", "The lowest plasmon is taken as the first energy at which ε₁ rises through zero with an ε₂ under 2, or under 5 if that zero is sharp. The strongest peak of energy loss can lie far higher. Over 8 eV ε₁ often grazes zero, so the plasmon can be many eV wide, and another zero could have counted. Its energy hasn't been tested against measurement."], "structure": {"cell": {"a": 3.356, "c": 12.87}, "sites": [["Hf", "2g", 0, 0, 0.3631], ["Hf", "2h", "1/3", "2/3", 0.1685], ["Ga", "1a", 0, 0, 0], ["C", "2i", "2/3", "1/3", 0.2638], ["P", "1d", "1/3", "2/3", 0.5]], "relaxed_in": "r²SCAN", "starting_structure": "a calculated one from the Open Quantum Materials Database"}, "values": {"unscreened_plasma_energy_of_free_electrons_eV": 4.02, "least_unscreened_plasma_energy_over_polarisations_eV": 1.53, "polarisation_of_plasmon_and_onset": "across c", "lowest_plasmon_eV": 19.56, "interband_onset_eV": null, "reflectance_percent": {"450 nm": 42, "550 nm": 43, "633 nm": 48, "650 nm": 50}, "permittivity_at_633_nm": {"ε1": 2.1, "ε2": 14}, "interband_ε2": {"0.5 eV": 13, "0.75 eV": 17, "1 eV": 15, "1.25 eV": 18, "1.5 eV": 22, "2 eV": 13, "3 eV": 13, "5 eV": 9.1}, "colour_CIELAB": {"L*": 72, "a*": 3, "b*": 2, "C*": 3}, "sunlight_absorbed_by_an_opaque_piece_percent": 50, "daylight_through_a_10_nm_film_percent": 32, "width_of_hyperbolic_range_eV": 0.0, "absorption_of_a_small_sphere_in_water_um2_per_um3": {"400 to 700 nm": 15, "700 to 1350 nm": 5.4}, "mean_interband_ε2_from_800_to_2500_nm": 17}, "ground_state": {"method": "r²SCAN", "program": "dft", "energy_above_hull_meV_per_atom": 48, "magnetic_order": "none"}, "notes_on_the_results": {"notes": ["The free electrons' plasma energy is 4.02 eV (4.8 across c and 1.5 along c). The plasmon is given for light polarised across c, where the crystal conducts best. That polarisation's ε₁ first rises through zero at 1.13 eV, but with an ε₂ of 17 that is too damped to count as a plasmon. The lowest zero that is sharp, or has little loss, is the plasmon at 19.56 eV.", "Up to 8 eV, the mean ε₂ of the transitions between bands has a local peak of 22 at 1.6 eV. For light polarised across c, the ε₂ of the transitions between bands is already over 1 at 0.3 eV, the lowest energy that is looked at, so no onset is given. A clear window, in which it stays under 1 just above the plasmon, is looked for only where the plasmon lies under 5 eV.", "At 633 nm, by axis, ε is −2.1 + 14i across c and 10 + 15i along c. Depending on the polarisation, it reflects 51% across c and 44% along c, a contrast of 7 points.", "The absorption of a small sphere of it in water has no strong, clear peak between 0.5 and 5 eV, but rises to 47 μm² per μm³ by 5 eV. The sphere's plasmon needs ε₁ near −3.5 and a small ε₂.", "From 6.47 eV to 7.36 eV, ε₁ is negative for one polarisation and positive for another, and that is the widest of several such stretches. But to count as hyperbolic it has to be larger in size than ε₂ in both, and no such range is 0.05 eV wide. Within that stretch it comes nearest at 7.13 eV, where ε is 0.65 + 6.3i across c and −0.72 + 7.1i along c."]}, "run_times": {"this_property": ["r²SCAN single point with independent-particle optics (8 atoms, 676 k-points, 125 bands, k·p interpolation between the k-points): 77 s on 4 vCPUs (AMD EPYC)."]}}